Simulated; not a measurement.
{"material": "amorphous Si₇₅Al₁₆B₉ oxynitride with 55% N", "nominal_atomic_percent": {"Al": 6.48, "B": 3.64, "N": 32.74, "O": 26.79, "Si": 30.36}, "how_its_cells_were_made": "The learned potential PET-MAD-S 1.6 cooled 6 melts of about 100 atoms (starting temperature 3700 to 4300 K) at 100 to 120 K/ps, with its pressure corrected to DFT's, to 45% of their starting temperature, and then to 300 K in a few ps. VASP, in r²SCAN+rVV10 without spin, then relaxed each glass's atoms and volume at 0 K. Springs kept the hot anions from pairing. So fast a quench leaves more disorder than a real glass has, and the composition may really crystallise or unmix.", "caution": "Some of these results are doubtful; see the notes after them.", "cell": "Number 3 of 6. One cell's values scatter about the glass's.", "atoms_in_the_cell": {"Al": 6, "B": 4, "N": 32, "O": 27, "Si": 30}, "structure": {"method": "A learned potential's quench, last relaxed in r²SCAN+rVV10 by our DFT code.", "cubic_cell_side_angstrom": 10.654, "positions_angstrom": {"Al": [[4.05, 8.92, 8.18], [0.61, 1.38, 6.14], [7.38, 3.8, 4.03], [0.31, 7.57, 1.93], [8.68, 9.66, 3.71], [3.86, 4.43, 1.99]], "B": [[1.73, 1.58, 3.97], [10.23, 6.25, 4.39], [1.5, 10.49, 2.22], [4.22, 9.79, 10.54]], "N": [[2.45, 0.68, 2.94], [9.3, 4.67, 7.58], [5.03, 5.9, 2.16], [0.77, 0.2, 1.06], [3.86, 10.5, 7.11], [7.34, 8.39, 3.69], [9.17, 3.25, 3.79], [3.04, 4.08, 8.74], [6.21, 2.54, 4.77], [8.61, 10.04, 7.34], [8.03, 0.65, 4.12], [0.35, 4.29, 9.74], [8.64, 2.04, 8.49], [2.18, 2.09, 9.88], [5.12, 7.28, 4.78], [7.64, 6.52, 1.1], [10.36, 8.49, 8.06], [0.6, 5.26, 4.29], [3.56, 4.71, 3.85], [5.66, 10.28, 4.84], [4.37, 9.28, 2.84], [5.59, 1.17, 2.44], [4.75, 8.91, 9.79], [9.37, 1.83, 6.17], [9.86, 7.1, 3.25], [9.05, 6.31, 5.28], [1.42, 3.01, 3.94], [2.49, 4.32, 0.84], [4.65, 3.2, 0.73], [3.55, 0.1, 0.63], [0.98, 10.3, 6.83], [6.44, 1.09, 7.0]], "O": [[9.45, 10.44, 9.94], [7.92, 8.42, 9.63], [7.33, 4.22, 5.91], [8.22, 4.17, 10.0], [9.15, 10.2, 2.12], [0.63, 2.69, 7.54], [2.34, 4.68, 6.27], [6.79, 3.75, 2.11], [2.49, 8.2, 7.86], [6.91, 2.01, 10.65], [4.47, 6.09, 7.18], [6.42, 3.37, 8.19], [7.34, 5.59, 3.51], [0.99, 6.46, 0.87], [9.88, 8.35, 0.68], [4.6, 3.51, 6.55], [0.18, 0.99, 4.31], [1.48, 9.06, 2.54], [5.51, 8.64, 7.04], [10.58, 4.2, 1.76], [2.85, 7.13, 3.39], [2.58, 9.23, 4.96], [9.81, 9.21, 5.03], [9.44, 6.44, 9.7], [2.29, 1.28, 5.38], [1.66, 10.06, 9.46], [7.05, 6.56, 6.92]], "Si": [[1.26, 9.15, 8.21], [5.44, 10.42, 6.49], [10.04, 9.4, 6.57], [9.92, 10.06, 0.77], [4.09, 0.28, 2.29], [8.22, 5.49, 6.49], [7.44, 2.89, 9.37], [5.69, 8.77, 3.97], [8.53, 7.33, 0.04], [4.24, 6.24, 3.64], [8.25, 6.97, 3.84], [6.11, 2.92, 6.51], [1.48, 3.31, 8.88], [9.49, 4.91, 9.3], [0.95, 4.87, 0.66], [6.01, 2.46, 1.29], [8.11, 0.97, 7.23], [6.65, 5.55, 1.94], [2.09, 4.46, 4.66], [9.29, 1.7, 4.39], [9.01, 9.3, 8.83], [3.33, 3.38, 10.37], [2.58, 10.41, 6.04], [9.57, 2.99, 7.43], [2.88, 8.71, 3.46], [0.03, 3.9, 3.35], [3.66, 4.63, 7.24], [6.38, 1.04, 4.05], [5.56, 7.05, 6.45], [2.01, 0.56, 10.54]]}}, "density": {"method": "The volume that VASP's r²SCAN+rVV10 gave after the learned potential's quench.", "known_error": "It was 4% from the measured density (root mean square) in 45 oxide glasses and dense films.", "g_per_cm3": 2.65}, "thermal_conductivity": {"method": "Calculated by the harmonic theory of Allen and Feldman, in r²SCAN+rVV10 without spin, by our plane-wave PAW DFT code. That relaxed the cell's atoms again at its volume, to 0.003 eV/Å, and found its force constants by perturbation theory, at 500 eV and Γ. They were interpolated to 4×4×4 wavevectors, with the long-ranged forces of the Born charges. A mode's diffusivity sums its couplings to the others by the heat flux, and we gave that sum's delta function a Gaussian's standard deviation of 1.7 meV, which is four spacings of the lower half of the modes. The modes have Bose–Einstein statistics, and the structure is frozen at every temperature. Anharmonicity, the long free paths of sound waves, any electrons' heat and a film's interfaces are left out.", "known_error": "It usually reads low, and it failed its check on films. For about 55 bulk oxide glasses at room temperature, it gave a median 0.8 of the measured value, and 0.65 to 1.1 for eight in ten. About a quarter of those were measured as diffusivities, which we multiplied by our own heat capacities. For 19 oxide and nitride films the median was 0.8 too, but that range was 0.5 to 1.6, and it predicted the changes between one laboratory's films no better than assuming none. In–Zn and In–Ga–Zn oxides read 0.45 to 0.75, and no oxide of Hf or Zr could be checked. Other temperatures are nearly unchecked, and the cold values can be much lower still, as Si₃N₄'s was at 100 K.", "cautions": ["Some of these results are doubtful; see the notes after them."], "at_300_k_w_per_m_k": 1.07, "along_x_y_and_z_at_300_k_w_per_m_k": [1.14, 0.97, 1.12], "by_temperature_w_per_m_k": {"100 K": 0.424, "150 K": 0.66, "200 K": 0.838, "250 K": 0.973, "300 K": 1.07, "400 K": 1.21, "500 K": 1.3, "600 K": 1.35}, "notes_on_the_results": {"cautions": ["In this cell, halving or doubling the Gaussian changes the value at 100 K by 11%."]}}, "dielectric_response": {"method": "Perturbation theory in r²SCAN+rVV10 by our DFT code, on a shifted 2×2×2 mesh, with the ions' part from the harmonic modes at Γ. One soft mode can dominate that part in a cell.", "known_error": "These weren't themselves checked against measurements. In 356 oxide cells both constants were a median 2% above those of a method in VASP, whose static constant erred by about 25% against measured oxides. That one was 1.6 to 1.8 times too high for five of nine films with much La or Zr, and only 0.4 to 0.6 of the four highest measured constants, those of Nb₂O₅, SrTa₂O₆, LaLuO₃ and a bismuth borate.", "electronic_dielectric_constant": 3.1, "static_dielectric_constant": 6.26, "mean_born_charges_e": {"Al": 2.73, "B": 1.94, "N": -2.17, "O": -1.88, "Si": 3.2}}, "notes_on_the_results": {"caution": ["In this cell, as last relaxed in r²SCAN+rVV10 by our DFT code, boron has only two neighbours within 2 Å at 1 of 4 sites. The learned potential's fast quench often leaves such atoms, which a real glass needn't have. In r²SCAN+rVV10, cells with them typically have a harmonic mode at 1,800 to 2,100 cm⁻¹, which cells without them lack."]}, "run_times": ["r²SCAN+rVV10 relaxation, perturbation theory with a field and Allen–Feldman sums in our DFT code (99 atoms): 366 s on 16 vCPUs (AMD EPYC)."]}